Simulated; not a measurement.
{"formula": "Mg2HfVO6", "space_group": "P1", "property": "Bader charges", "method": {"name": "r²SCAN+U (U = 1 eV on V), with Bader's analysis of the density", "program": "our DFT code", "known_error": "In our tests on over 100 crystals, our DFT code's and VASP's mean charges of an element differed by 0.01 e in the median, and by about 0.3 e at most, in perchlorates, where our DFT code's match a calculation with all the electrons."}, "notes": ["Sites are numbered by element in the order of the structure's list, and are given only where an element's atoms differ by 0.05 e or more.", "A Bader charge is not an oxidation state: in a salt it's usually smaller, and in an alloy it also counts how the atoms share the space.", "Our own script averages the atoms' charges, and gives any maximum of the density on a bond between two like atoms of a non-metal or metalloid to those atoms.", "The values leave out spin–orbit coupling.", "The remaining notes are on the crystal's structure and ground state.", "r²SCAN+U can choose the wrong magnetic order, or give one to a crystal that really has none.", "A U can give moments to a compound with one d electron that really has none, as it does the metal SrVO₃, and VO₂, whose ions really pair."], "caution": "The crystal's structure or ground state is in some doubt; see the notes after the results.", "values": {"mean_charges_e": {"Mg": 1.76, "Hf": 2.67, "V": 2.24, "O": -1.4}, "charges_of_unlike_sites_e": {"O1": -1.42, "O2": -1.42, "O3": -1.43, "O4": -1.31, "O5": -1.43, "O6": -1.42}, "mean_basin_volumes_Å3": {"Mg": 4.7, "Hf": 10.0, "V": 7.0, "O": 13.3}}, "structure": {"cell": {"a": 5.127, "b": 5.143, "c": 5.49, "alpha": 62.16, "beta": 62.52, "gamma": 60.53}, "sites": [["Mg", "1a", 0, 0, 0], ["Mg", "1a", 0.4958, 0.5109, 0.498], ["Hf", "1a", 0.7915, 0.789, 0.6364], ["V", "1a", 0.2925, 0.3032, 0.1247], ["O", "1a", 0.0861, 0.4031, 0.833], ["O", "1a", 0.176, 0.9311, 0.3206], ["O", "1a", 0.3931, 0.6885, 0.8268], ["O", "1a", 0.5478, 0.2038, 0.3158], ["O", "1a", 0.6733, 0.0951, 0.8295], ["O", "1a", 0.9113, 0.5807, 0.3161]], "relaxed_in": "r²SCAN+U (U = 1 eV on V)", "starting_structure": "a calculated one from the Alexandria database"}, "ground_state": {"method": "r²SCAN+U", "program": "our DFT code", "energy_above_hull_meV_per_atom": 66, "magnetic_order": "ferromagnetic", "kind_of_order_is_decided_in_this_method": false}, "notes_on_the_results": {"notes": ["The remaining notes are on the crystal's structure and ground state.", "The magnetic order is undecided, since the lowest states are too close to rank with confidence.", "The gap depends on the order: in r²SCAN+U and on the same k-points, another state, with opposed spins and no net moment, has a gap that is 0.13 eV wider."]}, "run_times": {"this_property": ["Our DFT code, r²SCAN+U single point with Bader charges (10 atoms, 392 k-points, spin-polarised): 56 s on 16 vCPUs (AMD EPYC)."]}}